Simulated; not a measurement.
{"material": "amorphous Al₄₅Sr₂₇Si₂₃Ba₅ oxynitride with 32% N", "nominal_atomic_percent": {"Al": 19.96, "Ba": 2.22, "N": 17.8, "O": 37.84, "Si": 10.2, "Sr": 11.98}, "how_its_cells_were_made": "The learned potential PET-MAD-S 1.6 cooled 6 melts of about 100 atoms (starting temperature 3800 to 4400 K) at 83 to 96 K/ps, with its pressure corrected to DFT's, to 45% of their starting temperature, and then to 300 K in a few ps. VASP, in r²SCAN+rVV10 without spin, then relaxed each glass's atoms and volume at 0 K. Springs kept the hot anions from pairing. So fast a quench leaves more disorder than a real glass has, and the composition may really crystallise or unmix.", "cell": "Number 6 of 6. One cell's values scatter about the glass's.", "atoms_in_the_cell": {"Al": 20, "Ba": 3, "N": 18, "O": 38, "Si": 10, "Sr": 12}, "structure": {"method": "A learned potential's quench, last relaxed in r²SCAN+rVV10 by our DFT code.", "cubic_cell_side_angstrom": 11.246, "positions_angstrom": {"Al": [[6.14, 4.41, 7.14], [0.73, 2.66, 6.98], [5.13, 6.48, 1.19], [0.7, 3.46, 9.68], [2.16, 10.03, 10.03], [3.6, 3.25, 5.69], [4.13, 8.71, 0.73], [9.12, 7.59, 11.08], [1.31, 7.69, 10.86], [1.3, 0.81, 5.34], [1.16, 9.16, 5.22], [1.06, 2.95, 1.26], [8.84, 10.49, 1.15], [7.94, 5.03, 1.64], [5.76, 0.59, 4.65], [6.91, 9.47, 5.92], [7.97, 1.99, 2.47], [10.27, 3.94, 2.97], [6.41, 2.82, 5.34], [10.64, 5.53, 0.06]], "Ba": [[2.63, 0.05, 2.42], [10.38, 9.74, 8.13], [4.93, 3.43, 2.62]], "N": [[10.64, 2.25, 9.95], [6.94, 5.79, 7.93], [2.39, 6.09, 7.52], [3.84, 4.78, 9.6], [7.02, 2.66, 7.09], [1.77, 8.41, 9.24], [7.45, 3.33, 1.39], [8.58, 7.82, 9.39], [9.89, 10.59, 2.64], [1.85, 3.31, 8.26], [6.16, 11.13, 6.32], [9.72, 2.19, 3.1], [1.86, 2.6, 5.45], [2.2, 2.88, 2.61], [4.75, 2.04, 5.08], [0.32, 1.2, 1.15], [10.91, 7.38, 0.29], [7.41, 0.41, 1.45]], "O": [[2.0, 3.56, 11.08], [9.07, 5.19, 3.07], [5.36, 11.0, 3.16], [1.66, 7.98, 4.08], [6.6, 6.15, 2.05], [2.45, 9.16, 0.4], [8.37, 0.35, 7.87], [4.72, 1.31, 1.07], [11.08, 4.98, 9.73], [8.21, 10.15, 4.85], [11.07, 4.31, 1.35], [3.46, 10.98, 9.5], [10.5, 3.56, 6.7], [5.07, 7.57, 11.01], [0.69, 10.97, 10.09], [4.37, 7.75, 2.21], [7.16, 1.76, 4.12], [4.16, 5.05, 0.95], [2.08, 6.21, 0.1], [0.58, 0.7, 3.8], [2.25, 10.58, 5.32], [9.52, 11.22, 10.94], [6.11, 8.25, 4.91], [7.21, 8.54, 7.38], [3.1, 4.61, 4.55], [10.75, 9.77, 5.14], [9.23, 8.1, 3.62], [0.4, 4.56, 4.01], [6.25, 4.55, 5.31], [8.85, 5.79, 0.28], [9.24, 6.7, 6.92], [3.59, 8.43, 7.14], [5.3, 10.03, 0.78], [8.25, 8.9, 0.69], [0.97, 8.26, 6.73], [4.26, 4.1, 7.14], [6.09, 0.89, 9.02], [0.31, 0.93, 6.78]], "Si": [[5.75, 0.16, 1.56], [3.03, 4.96, 11.02], [1.81, 3.65, 4.02], [10.71, 0.87, 2.64], [2.95, 4.64, 8.17], [8.02, 7.17, 7.96], [9.55, 9.63, 4.05], [10.96, 0.83, 10.79], [2.2, 7.77, 7.73], [6.88, 0.95, 7.58]], "Sr": [[7.82, 6.37, 4.87], [4.07, 1.96, 10.0], [0.19, 5.85, 6.26], [6.74, 8.7, 2.68], [8.01, 1.94, 10.58], [3.83, 10.81, 7.18], [9.33, 1.39, 5.75], [3.85, 7.14, 4.74], [4.89, 6.95, 8.73], [9.12, 4.34, 8.41], [11.22, 7.0, 2.74], [6.95, 9.71, 9.85]]}}, "density": {"method": "The volume that VASP's r²SCAN+rVV10 gave after the learned potential's quench.", "known_error": "It was 4% from the measured density (root mean square) in 45 oxide glasses and dense films.", "g_per_cm3": 3.67}, "thermal_conductivity": {"method": "Calculated by the harmonic theory of Allen and Feldman, in r²SCAN+rVV10 without spin, by our plane-wave PAW DFT code. That relaxed the cell's atoms again at its volume, to 0.003 eV/Å, and found its force constants by perturbation theory, at 500 eV and Γ. They were interpolated to 4×4×4 wavevectors, with the long-ranged forces of the Born charges. A mode's diffusivity sums its couplings to the others by the heat flux, and we gave that sum's delta function a Gaussian's standard deviation of 1.3 meV, which is four spacings of the lower half of the modes. The modes have Bose–Einstein statistics, and the structure is frozen at every temperature. Anharmonicity, the long free paths of sound waves, any electrons' heat and a film's interfaces are left out.", "known_error": "It usually reads low, and it failed its check on films. For about 55 bulk oxide glasses at room temperature, it gave a median 0.8 of the measured value, and 0.65 to 1.1 for eight in ten. About a quarter of those were measured as diffusivities, which we multiplied by our own heat capacities. For 19 oxide and nitride films the median was 0.8 too, but that range was 0.5 to 1.6, and it predicted the changes between one laboratory's films no better than assuming none. In–Zn and In–Ga–Zn oxides read 0.45 to 0.75, and no oxide of Hf or Zr could be checked. Other temperatures are nearly unchecked, and the cold values can be much lower still, as Si₃N₄'s was at 100 K.", "at_300_k_w_per_m_k": 0.756, "along_x_y_and_z_at_300_k_w_per_m_k": [0.734, 0.83, 0.705], "by_temperature_w_per_m_k": {"100 K": 0.37, "150 K": 0.517, "200 K": 0.624, "250 K": 0.7, "300 K": 0.756, "400 K": 0.828, "500 K": 0.87, "600 K": 0.896}}, "dielectric_response": {"method": "Perturbation theory in r²SCAN+rVV10 by our DFT code, on a shifted 2×2×2 mesh, with the ions' part from the harmonic modes at Γ. One soft mode can dominate that part in a cell.", "known_error": "These weren't themselves checked against measurements. In 356 oxide cells both constants were a median 2% above those of a method in VASP, whose static constant erred by about 25% against measured oxides. That one was 1.6 to 1.8 times too high for five of nine films with much La or Zr, and only 0.4 to 0.6 of the four highest measured constants, those of Nb₂O₅, SrTa₂O₆, LaLuO₃ and a bismuth borate.", "electronic_dielectric_constant": 3.24, "static_dielectric_constant": 10.7, "mean_born_charges_e": {"Al": 2.5, "Ba": 2.66, "N": -2.29, "O": -1.99, "Si": 2.96, "Sr": 2.44}}, "run_times": ["r²SCAN+rVV10 relaxation, perturbation theory with a field and Allen–Feldman sums in our DFT code (101 atoms): 483 s on 16 vCPUs (AMD EPYC)."]}